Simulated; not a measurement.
{"formula": "Pd3Se4", "space_group": "Fd-3m", "property": "plasma frequency and Fermi velocity", "method": {"name": "r²SCAN", "program": "The DFT code and BoltzTraP2 26.3.1", "known_error": "In our tests on 28 metals, its plasma frequencies missed the measured ones by 13% in the median and were mostly too high, most of all in the magnets Fe and FeSn, at 1.7 and 2.6 times the measured."}, "notes": ["BoltzTraP2 interpolated the bands from 73 irreducible k-points. The sums over the Fermi surface are at 300 K, without spin–orbit coupling. The plasma frequency is Drude's, unscreened. All electrons are taken to have one mean free path λ, which isn't calculated. Correlations that make electrons heavier are left out."], "structure": {"origin_choice": 2, "cell": {"a": 10.547}, "sites": [["Pd", "8a", 0.125, 0.125, 0.125], ["Pd", "16d", 0.5, 0.5, 0.5], ["Se", "32e", 0.2602, 0.2602, 0.2602]], "relaxed_in": "r²SCAN", "starting_structure": "a calculated one from the Alexandria database"}, "values": {"plasma_frequency_eV": 2.86, "rms_fermi_velocity_1e5_m_per_s": 3.77, "resistivity_times_mean_free_path_1e-16_ohm_m2": 23.7}, "ground_state": {"method": "r²SCAN", "program": "dft", "energy_above_hull_meV_per_atom": 36, "magnetic_order": "none"}, "notes_on_the_results": {"notes": ["On their own k-mesh, these sums have 0.46 states per eV and atom at the Fermi level.", "The remaining notes are on the crystal's structure and ground state.", "An estimate puts this formula's other structure higher. It rests on a stored DFT result in the DFT code's r²SCAN+rVV10, shifted by a fit to the scale of the DFT code's r²SCAN. Only the shift depends on a structure that a learned potential relaxed."]}, "run_times": {"this_property": ["r²SCAN single point with band energies, 2 runs (14 atoms, 6×6×6 k-mesh): 19 s (bands at 20 k-points) and 22 s (bands at 35 k-points) on 4 vCPUs (AMD EPYC).", "r²SCAN single point with band energies, 3 runs (14 atoms, 6×6×6 k-mesh): from 8 s (bands at 73 k-points) to 33 s (bands at 320 k-points) on 16 vCPUs (AMD EPYC), summing to 68 s.", "BoltzTraP2, band interpolation and Boltzmann transport, 3 runs (14 atoms, 7 bands): from 2 s (73 irreducible k-points) to 3 s (35 irreducible k-points) on 4 vCPUs (AMD EPYC), summing to 8 s.", "Together these used 21 vCPU-minutes."]}}